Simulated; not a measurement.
{"series": "Loss of NH2Me from MCl4(NH2Me) as a neutral molecule, in the gas", "what_changes": "the central atom, M", "about": "These values are gathered from the members' own records, and the series may have further members that aren't given here. A pair of members is compared in the methods that have both. The methods disagree on it if two put it in opposite orders, each by more than any stated margin, and it's otherwise too close to tell if one is within that margin. Signs are counted likewise. A percentage is null where the mean size is within the margin. Agreement between methods doesn't show that they're right.", "quantities": [{"quantity": "the reaction's enthalpy at 298 K, in kJ/mol", "methods_and_checks": ["Single points, in Gaussian bases, on PBE0-D3(BJ) structures, with shared vibrational and spin–orbit terms. CCSD(T) is in a triple-zeta basis, with MP2's correction to quadruple zeta. A member may never have been made. The check that follows covers only the members that are marked as within it. On 25 measured binding enthalpies of neutral ligands (mostly CO on transition metals, and amines and ethers on group 13), ωB97M-V is off by a mean of 13 kJ/mol (12%), and misses the marks that were set beforehand."], "members": [{"member": "TiCl4(NH2Me)", "ωB97M-V": 79.0, "PBE0-D3(BJ)": 79.4, "r²SCAN-D4": 77.5, "ωB97M(2)": 80.1, "CCSD(T)": 82.3}, {"member": "ZrCl4(NH2Me)", "ωB97M-V": 106.6, "PBE0-D3(BJ)": 102.8, "r²SCAN-D4": 101.1, "ωB97M(2)": 107.3, "CCSD(T)": 107.5}, {"member": "HfCl4(NH2Me)", "ωB97M-V": 109.3, "PBE0-D3(BJ)": 105.2, "r²SCAN-D4": 103.5, "ωB97M(2)": 111.1, "CCSD(T)": 109.6}, {"member": "SiCl4(NH2Me)", "ωB97M-V": 23.3, "PBE0-D3(BJ)": 26.4, "r²SCAN-D4": 22.9, "ωB97M(2)": 22.4, "CCSD(T)": 20.8}, {"member": "GeCl4(NH2Me)", "ωB97M-V": 31.4, "PBE0-D3(BJ)": 33.9, "r²SCAN-D4": 35.2, "ωB97M(2)": 30.1, "CCSD(T)": 28.1}, {"member": "SnCl4(NH2Me)", "ωB97M-V": 78.0, "PBE0-D3(BJ)": 78.4, "r²SCAN-D4": 81.8, "ωB97M(2)": 77.9, "CCSD(T)": 76.2}], "agreement": {"margin": 4.0, "all methods": {"on_each_member's_sign": {"agree": 6, "disagree": 0}, "on_each_pair's_order": {"agree": 13, "disagree": 1, "too_close_to_tell": 1}}, "PBE0-D3(BJ) against ωB97M-V": {"on_each_member's_sign": {"agree": 6, "disagree": 0}, "on_each_pair's_order": {"agree": 13, "disagree": 0, "too_close_to_tell": 2}, "mean_difference": -0.25, "mean_absolute_difference_as_percent_of_the_mean_size": 3.3, "mean_absolute_difference_in_changes_between_members_as_percent_of_their_mean_size": 8.4}, "r²SCAN-D4 against ωB97M-V": {"on_each_member's_sign": {"agree": 6, "disagree": 0}, "on_each_pair's_order": {"agree": 13, "disagree": 0, "too_close_to_tell": 2}, "mean_difference": -0.933, "mean_absolute_difference_as_percent_of_the_mean_size": 4.9, "mean_absolute_difference_in_changes_between_members_as_percent_of_their_mean_size": 11.7}, "ωB97M(2) against ωB97M-V": {"on_each_member's_sign": {"agree": 6, "disagree": 0}, "on_each_pair's_order": {"agree": 13, "disagree": 0, "too_close_to_tell": 2}, "mean_difference": 0.217, "mean_absolute_difference_as_percent_of_the_mean_size": 1.4, "mean_absolute_difference_in_changes_between_members_as_percent_of_their_mean_size": 3.4}, "CCSD(T) against ωB97M-V": {"on_each_member's_sign": {"agree": 6, "disagree": 0}, "on_each_pair's_order": {"agree": 13, "disagree": 0, "too_close_to_tell": 2}, "mean_difference": -0.517, "mean_absolute_difference_as_percent_of_the_mean_size": 2.8, "mean_absolute_difference_in_changes_between_members_as_percent_of_their_mean_size": 6.9}}}, {"quantity": "the length of the bond that breaks, in Å", "methods_and_checks": ["Relaxed in PBE0-D3(BJ), in the DFT code. On 33 measured gas-phase bond lengths, PBE0-D3(BJ) is off by a mean of 0.009 Å (0.5%), and passes the marks that were set beforehand."], "members": [{"member": "TiCl4(NH2Me)", "PBE0-D3(BJ)": 2.279}, {"member": "ZrCl4(NH2Me)", "PBE0-D3(BJ)": 2.419}, {"member": "HfCl4(NH2Me)", "PBE0-D3(BJ)": 2.39}, {"member": "SiCl4(NH2Me)", "PBE0-D3(BJ)": 2.067}, {"member": "GeCl4(NH2Me)", "PBE0-D3(BJ)": 2.199}, {"member": "SnCl4(NH2Me)", "PBE0-D3(BJ)": 2.327}]}]}